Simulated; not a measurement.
{"formula": "C12H7BrCl2O3S", "space_group": "P-1", "property": "spin–orbit splittings at the band edges", "method": {"name": "r²SCAN with spin–orbit coupling", "program": "dft", "known_error": "In our tests on 11 semiconductors with no atom heavier than tellurium, r²SCAN's split-off energies were typically 5% under the measured ones (in Carrier and Wei, arXiv:cond-mat/0403409), while its gaps are usually too narrow, and its spin splittings have had only one test against measurement (Sakano et al., arXiv:1205.3005)."}, "notes": ["The bands, and so the gap, were made self-consistent with spin–orbit coupling, with no atom moved.", "The crystal has an inversion, which with time reversal keeps every level twofold, so no band's spins are split.", "Coordinates of k are in the reciprocal axes of the conventional cell.", "The remaining notes are on the crystal's structure and ground state.", "In a crystal of molecules, the gap in r²SCAN+rVV10 was typically 35 to 45% narrower than by G₀W₀ in our tests."], "caution": "Some of these results are doubtful; see the notes after them.", "structure": {"cell": {"a": 7.178, "b": 8.354, "c": 10.984, "alpha": 95.35, "beta": 98.42, "gamma": 95.88}, "sites": [["C", "2i", 0.0009, 0.2246, 0.4715], ["C", "2i", 0.0283, 0.0937, 0.2729], ["C", "2i", 0.0813, 0.8329, 0.6491], ["C", "2i", 0.1884, 0.2086, 0.5172], ["C", "2i", 0.2166, 0.0786, 0.3181], ["C", "2i", 0.2294, 0.4611, 0.9575], ["C", "2i", 0.2296, 0.3028, 0.906], ["C", "2i", 0.2977, 0.135, 0.4395], ["C", "2i", 0.3064, 0.5123, 0.08], ["C", "2i", 0.3109, 0.1936, 0.9789], ["C", "2i", 0.3845, 0.4012, 0.1523], ["C", "2i", 0.3871, 0.2422, 0.1018], ["H", "2i", 0.0308, 0.9511, 0.8221], ["H", "2i", 0.1683, 0.2661, 0.8102], ["H", "2i", 0.2278, 0.8199, 0.6822], ["H", "2i", 0.2499, 0.2528, 0.6117], ["H", "2i", 0.305, 0.6362, 0.1182], ["H", "2i", 0.3176, 0.0702, 0.9413], ["H", "2i", 0.4444, 0.1227, 0.4736], ["O", "2i", 0.2305, 0.9009, 0.1134], ["O", "2i", 0.4786, 0.1368, 0.1741], ["O", "2i", 0.4972, 0.9083, 0.2873], ["S", "2i", 0.3534, 0.9858, 0.2192], ["Br", "2i", 0.1483, 0.6705, 0.4246], ["Cl", "2i", 0.1343, 0.5998, 0.8663], ["Cl", "2i", 0.4839, 0.4619, 0.3045]], "relaxed_in": "r²SCAN+rVV10", "starting_structure": "a measured one from the Crystallography Open Database"}, "values": {"r²SCAN_gap_without_the_coupling_eV": 3.53, "r²SCAN_gap_with_the_coupling_eV": 3.53, "valence_top_at": "zone-boundary point k = (0.5, −0.5, 0)", "conduction_bottom_at": "zone-boundary point k = (0.5, 0, −0.5)", "valence_spin_splitting_meV": 0, "valence_spin_splitting_coefficient_α_eV_Å": 0, "conduction_spin_splitting_meV": 0, "conduction_spin_splitting_coefficient_α_eV_Å": 0}, "ground_state": {"method": "r²SCAN+rVV10", "program": "dft", "energy_above_hull_meV_per_atom": 291, "magnetic_order": "none"}, "notes_on_the_results": {"notes": ["Without the coupling, the valence edge at the zone-boundary point k = (0.5, −0.5, 0) has three levels within 268 meV. With it, the second pair of levels there lies 250 meV lower than the first, and the third 259 meV lower. The closest fit to one threefold level has a split-off energy of under 1 meV. That doesn't count as a value, since the fit misses one of the levels by 6.2 meV.", "Without the coupling, the conduction edge isn't a threefold level that lies clear of the other bands, so it gets no split-off energy."]}, "run_times": {"this_property": ["r²SCAN single point, 2 runs (52 atoms): 16 s (18 k-points) and 29 s (72 k-points) on 16 vCPUs (Intel Xeon).", "r²SCAN single point with band energies, 2 runs (52 atoms, 18 k-points): 25 s (bands at 29 k-points) and 67 s (bands at 96 k-points) on 16 vCPUs (Intel Xeon).", "r²SCAN+SOC single point with band energies (52 atoms, 18 k-points, with a search for the band edges over many further k-points): 32 s on 16 vCPUs (Intel Xeon).", "Together these used 45 vCPU-minutes."]}}